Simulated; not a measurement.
{"formula": "BaPa2N4", "space_group": "Fd-3m", "property": "Bader charges", "method": {"name": "r²SCAN, with Bader's analysis of the density", "program": "our DFT code", "known_error": "In our tests on over 100 crystals, our DFT code's and VASP's mean charges of an element differed by 0.01 e in the median, and by about 0.3 e at most, in perchlorates, where our DFT code's match a calculation with all the electrons."}, "notes": ["A Bader charge is not an oxidation state: in a salt it's usually smaller, and in an alloy it also counts how the atoms share the space.", "Our own script averages the atoms' charges, and gives any maximum of the density on a bond between two like atoms of a non-metal or metalloid to those atoms.", "The values leave out spin–orbit coupling.", "The remaining notes are on the crystal's structure and ground state.", "Few compounds of Pa have been made, so a missing competing phase is likelier than usual.", "The gap in r²SCAN is typically 20 to 30% too narrow, by our tests.", "With spin–orbit coupling a gap in r²SCAN is usually too narrow, so it needn't be nearer the real one than the gap without."], "values": {"mean_charges_e": {"Ba": 1.45, "Pa": 2.53, "N": -1.63}, "mean_basin_volumes_Å3": {"Ba": 28.2, "Pa": 17.7, "N": 17.0}}, "structure": {"origin_choice": 2, "cell": {"a": 10.177}, "sites": [["Ba", "8a", 0.125, 0.125, 0.125], ["Pa", "16d", 0.5, 0.5, 0.5], ["N", "32e", 0.276, 0.276, 0.276]], "relaxed_in": "r²SCAN", "starting_structure": "a calculated one from the Open Quantum Materials Database"}, "ground_state": {"method": "r²SCAN", "program": "our DFT code", "energy_above_hull_meV_per_atom": 0, "magnetic_order": "none"}, "run_times": {"this_property": ["Our DFT code, r²SCAN single point with Bader charges (14 atoms, 6×6×6 k-mesh): 32 s on 4 vCPUs (Intel Xeon)."]}}